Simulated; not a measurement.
{"formula": "SnSiF6", "space_group": "Fm-3m", "property": "surface energy and band edges", "of": {"face": "(1 1 1)", "termination": "half a plane of Sn, with 3 F at 1.39 Å beneath it as cut"}, "method": {"name": "r²SCAN on a slab, with HSE06 for the band edges that are marked so", "program": "dft", "known_error": "In our tests on ten faces, ionisation energies were on average 0.4 eV off in HSE06 and 0.8 in r²SCAN, and up to 1.1 and 1.7 too low (MgO), and seven faces' affinities 0.3 and 0.4 eV off on average, and up to 0.9 and 1.2; the surface energy is untested."}, "notes": ["The band edges are the crystal's own, and leave out the face's states in the gap.", "The cut leaves half of one plane on each side, and a face that ends in a whole plane can have very different values.", "The cut breaks 10.3 Sn–F (2.40 Å) bonds per nm², for the two new faces together.", "The slab is bare and stoichiometric. A learned potential (PET-OMat) chose its cut and starting positions, from which r²SCAN relaxed it, with its middle held. A reconstruction may have been missed.", "The values leave out spin–orbit coupling.", "The remaining notes are on the crystal's structure and ground state.", "The gap of a halide in r²SCAN is typically 25 to 35% too narrow, by our tests."], "caution": "Some of these results are doubtful; see the notes after them.", "structure": {"cell": {"a": 8.188}, "sites": [["Sn", "4a", 0, 0, 0], ["Si", "4b", 0.5, 0.5, 0.5], ["F", "24e", 0.293, 0, 0]], "relaxed_in": "r²SCAN", "starting_structure": "a calculated one from the Alexandria database", "slab": {"atoms": 80, "thickness_A": 23.6, "surface_cell": {"a": 5.79, "b": 10.03, "gamma": 90.0}}}, "values": {"surface_energy_J_per_m2": 0.058, "ionisation_energy_eV": 7.54, "electron_affinity_eV": 2.23, "ionisation_energy_hse06_eV": 8.02, "electron_affinity_hse06_eV": 1.9, "gap_at_face_eV": 5.06, "empty_surface_states_below_conduction_bottom_eV": 0.26, "tensile_surface_stress_averaged_over_directions_N_per_m": 0.8, "outer_atoms_move_out_from_slab_middle_A": {"Sn": -1.43}}, "ground_state": {"method": "r²SCAN", "program": "dft", "energy_above_hull_meV_per_atom": 58, "magnetic_order": "none"}, "notes_on_the_results": {"notes": ["Relaxing moves F atoms by up to 2.1 Å, so the values are of a face that has rearranged, and may no longer end as it was cut.", "The face is weakly bound and r²SCAN lacks long-range dispersion forces, so its surface energy may be too low.", "The surface stress isn't converged with thickness: a thinner slab gives 0.6 N/m.", "The remaining notes are on the crystal's structure and ground state.", "The crystal lies 58 meV per atom above another structure of this formula, one built by analogy with a form of SnGeF₆, in space group C2/c."]}, "run_times": {"this_property": ["The learned potential PET-OMat, first guess at the structure, which DFT may not use (8 atoms): 10 s on 4 vCPUs (AMD EPYC).", "The learned potential PET-OMat, screening and relaxations of candidate slabs, 3 runs (at most 128 atoms): from 2.8 min (1 face) to 10 min (9 faces) on 16 vCPUs, summing to 16 min.", "r²SCAN relaxation in a fixed cell (24 atoms, 9 k-points, cell with vacuum, 6 steps): 31 s on 4 vCPUs (Intel Xeon).", "r²SCAN relaxation in a fixed cell, 5 runs (cell with vacuum): from 11 s (32 atoms, 6 k-points, 6 steps) to 75 s (80 atoms, 6 k-points, 9 steps) on 16 vCPUs, summing to 3.1 min.", "r²SCAN single point, 7 runs: from 9 s (8 atoms, 108 k-points) to 46 s (40 atoms, 16 k-points, cell with vacuum) on 4 vCPUs (Intel Xeon), summing to 2.8 min.", "r²SCAN single point, 4 runs (cell with vacuum): from 9 s (48 atoms, 6 k-points) to 36 s (80 atoms, 8 k-points) on 16 vCPUs (Intel Xeon), summing to 99 s.", "r²SCAN single point with band energies, 3 runs (cell with vacuum): from 35 s (40 atoms, 16 k-points, bands at 17 k-points) to 2.1 min (80 atoms, 8 k-points, bands at 18 k-points) on 16 vCPUs (Intel Xeon), summing to 4.0 min.", "r²SCAN single point with band energies (8 atoms, 4×4×4 k-mesh, bands at 1 k-point): 6 s on 4 vCPUs (Intel Xeon).", "HSE06 single point, 3 runs: from 6 s (8 atoms, 4×4×4 k-mesh) to 2.0 min (48 atoms, 6 k-points, cell with vacuum) on 16 vCPUs, summing to 2.4 min.", "Together these used 7.5 vCPU-hours.", "These runs were for 3 cuts of its faces together."]}}